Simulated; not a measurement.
{"formula": "Ca4Ni5P5", "space_group": "Cmcm", "property": "band gap", "method": {"name": "HSE06, without phonons or spin–orbit coupling", "program": "dft", "known_error": "In our tests HSE06 closed several narrow gaps, of up to 0.3 eV, and an optical one of 0.75 eV. A zero can also be false where the real crystal has a lower symmetry."}, "notes": ["The run keeps the crystal's symmetry, so it could miss a gap that needs orbitals or charges to order."], "caution": "Some of these results are doubtful; see the notes after them.", "structure": {"cell": {"a": 3.836, "b": 29.48, "c": 8.035}, "sites": [["Ca", "8f", 0, 0.1933, -0.0007], ["Ca", "8f", 0, 0.4206, 0.0018], ["Ni", "4a", 0, 0, 0], ["Ni", "4c", 0, 0.1194, 0.25], ["Ni", "4c", 0, 0.2675, 0.25], ["Ni", "4c", 0, 0.5001, 0.25], ["Ni", "4c", 0, 0.8812, 0.25], ["P", "4c", 0, 0.0446, 0.25], ["P", "4c", 0, 0.3434, 0.25], ["P", "4c", 0, 0.6538, 0.25], ["P", "4c", 0, 0.7326, 0.25], ["P", "4c", 0, 0.9559, 0.25]], "relaxed_in": "r²SCAN", "starting_structure": "a guess, made by putting other elements into another crystal's structure, and relaxing or resizing it with learned potentials"}, "values": {"band_gap_eV": 0.0, "sizes_of_the_largest_moments_within_atomic_spheres_μB": {"Ni": 0.41}}, "ground_state": {"method": "r²SCAN", "program": "dft", "energy_above_hull_meV_per_atom": 33, "band_gap_eV": 0.0, "magnetic_order": "ferromagnetic", "kind_of_order_is_decided_in_this_method": false}, "notes_on_the_results": {"notes": ["Neither spin has a gap at the Fermi level in HSE06.", "HSE06's run for the gap ends with other moments than the ground state's: the moment on one Ni goes from 0.10 to 0.41 μB.", "The remaining notes are on the crystal's structure and ground state.", "DFT often gives a metal weak moments that the real one lacks, so this one's may not be real."]}, "run_times": {"this_property": ["HSE06 single point with band energies (28 atoms, 60 k-points, bands at 8 k-points, spin-polarised): 7.6 min on 32 vCPUs (Intel Xeon)."]}}